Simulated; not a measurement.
{"series": "Permittivity and gap: rutile TiO₂, as a (111) film strained towards the lattice of SnO₂", "what_changes": "the share of the misfit", "about": "These values are gathered from the members' own records, and the series may have further members that aren't given here. A pair of members is compared in the methods that have both. The methods disagree on it if two put it in opposite orders, each by more than any stated margin, and it's otherwise too close to tell if one is within that margin. Signs are counted likewise. A percentage is null where the mean size is within the margin. Agreement between methods doesn't show that they're right.", "quantities": [{"quantity": "1000 over the static permittivity normal to the film", "methods_and_checks": ["DFT in VASP at 0 K, in small ordered cells, from structures that the learned potential PET-MAD proposed. Each functional has its own relaxations. A ferroelectric cell's permittivity is that of one frozen domain. So a dopant or strain that makes it more polar can lower it here, and yet raise it at room temperature, by bringing the Curie point nearer. No such permittivity has a check against measurements. Of the checks against measurements that bear on such cells, r²SCAN+rVV10 passed 1 and missed 3, as the members' records say. Undoped rutile TiO₂ is much too soft here. Its permittivity in r²SCAN+rVV10 is about 270 along a and 440 along c, against a measured 90 and 167 at room temperature, and 115 and 251 at 4 K (Samara and Peercy). So it probably turns polar too readily with strain or dopants. In PBEsol even the stress-free crystal distorts, by its vibration at (½, ½, ¼), which the real one doesn't."], "members": [{"member": "0%", "note": "Its own record lists a doubt.", "r²SCAN+rVV10": 2.8, "PBEsol": 1.7, "LDA": 3.7}, {"member": "25%", "note": "Its own record lists a doubt.", "r²SCAN+rVV10": 3.4, "PBEsol": 2.8, "LDA": 2.6}, {"member": "50%", "note": "By formal charges, its ions' shifts give a polarisation in µC/cm² of 14.9 in r²SCAN+rVV10, 20.4 in PBEsol and 14.7 in the LDA. Its own record lists a doubt.", "r²SCAN+rVV10": 3.7, "PBEsol": 2.5, "LDA": 3.1}, {"member": "100%", "note": "By formal charges, its ions' shifts give a polarisation in µC/cm² of 27.5 in r²SCAN+rVV10, 31 in PBEsol and 28 in the LDA. Its own record lists a doubt.", "r²SCAN+rVV10": 7.8, "PBEsol": 8.9, "LDA": 6.9}], "agreement": {"margin": 0.3, "all methods": {"on_each_member's_sign": {"agree": 4, "disagree": 0}, "on_each_pair's_order": {"agree": 3, "disagree": 2, "too_close_to_tell": 1}}, "PBEsol against r²SCAN+rVV10": {"on_each_member's_sign": {"agree": 4, "disagree": 0}, "on_each_pair's_order": {"agree": 5, "disagree": 0, "too_close_to_tell": 1}, "mean_difference": -0.45, "mean_absolute_difference_as_percent_of_the_mean_size": 22.6, "mean_absolute_difference_in_changes_between_members_as_percent_of_their_mean_size": 48.4}, "LDA against r²SCAN+rVV10": {"on_each_member's_sign": {"agree": 4, "disagree": 0}, "on_each_pair's_order": {"agree": 3, "disagree": 2, "too_close_to_tell": 1}, "mean_difference": -0.35, "mean_absolute_difference_as_percent_of_the_mean_size": 18.1, "mean_absolute_difference_in_changes_between_members_as_percent_of_their_mean_size": 36.6}}}, {"quantity": "1000 over the mean static permittivity", "methods_and_checks": ["DFT in VASP at 0 K, in small ordered cells, from structures that the learned potential PET-MAD proposed. Each functional has its own relaxations. A ferroelectric cell's permittivity is that of one frozen domain. So a dopant or strain that makes it more polar can lower it here, and yet raise it at room temperature, by bringing the Curie point nearer. No such permittivity has a check against measurements. Of the checks against measurements that bear on such cells, r²SCAN+rVV10 passed 1 and missed 3, as the members' records say. Undoped rutile TiO₂ is much too soft here. Its permittivity in r²SCAN+rVV10 is about 270 along a and 440 along c, against a measured 90 and 167 at room temperature, and 115 and 251 at 4 K (Samara and Peercy). So it probably turns polar too readily with strain or dopants. In PBEsol even the stress-free crystal distorts, by its vibration at (½, ½, ¼), which the real one doesn't."], "members": [{"member": "0%", "note": "Its own record lists a doubt.", "r²SCAN+rVV10": 3.1, "PBEsol": 2.1, "LDA": 4.1}, {"member": "25%", "note": "Its own record lists a doubt.", "r²SCAN+rVV10": 2.5, "PBEsol": 2.4, "LDA": 1.6}, {"member": "50%", "note": "By formal charges, its ions' shifts give a polarisation in µC/cm² of 14.9 in r²SCAN+rVV10, 20.4 in PBEsol and 14.7 in the LDA. Its own record lists a doubt.", "r²SCAN+rVV10": 4.4, "PBEsol": 4.0, "LDA": 3.9}, {"member": "100%", "note": "By formal charges, its ions' shifts give a polarisation in µC/cm² of 27.5 in r²SCAN+rVV10, 31 in PBEsol and 28 in the LDA. Its own record lists a doubt.", "r²SCAN+rVV10": 9.2, "PBEsol": 11.2, "LDA": 9.1}], "agreement": {"margin": 0.3, "all methods": {"on_each_member's_sign": {"agree": 4, "disagree": 0}, "on_each_pair's_order": {"agree": 4, "disagree": 0, "too_close_to_tell": 2}}, "PBEsol against r²SCAN+rVV10": {"on_each_member's_sign": {"agree": 4, "disagree": 0}, "on_each_pair's_order": {"agree": 5, "disagree": 0, "too_close_to_tell": 1}, "mean_difference": 0.125, "mean_absolute_difference_as_percent_of_the_mean_size": 18.2, "mean_absolute_difference_in_changes_between_members_as_percent_of_their_mean_size": 43.5}, "LDA against r²SCAN+rVV10": {"on_each_member's_sign": {"agree": 4, "disagree": 0}, "on_each_pair's_order": {"agree": 5, "disagree": 0, "too_close_to_tell": 1}, "mean_difference": -0.125, "mean_absolute_difference_as_percent_of_the_mean_size": 13.0, "mean_absolute_difference_in_changes_between_members_as_percent_of_their_mean_size": 28.5}}}, {"quantity": "the permittivity between fields of ±1 MV/cm normal to the film", "methods_and_checks": ["DFT in VASP at 0 K, in small ordered cells, from structures that the learned potential PET-MAD proposed. Each functional has its own relaxations. Of the checks against measurements that bear on such cells, r²SCAN+rVV10 passed none and missed 1, as the members' records say."], "members": [{"member": "0%", "note": "Its own record lists a doubt.", "r²SCAN+rVV10": 254.0, "PBEsol": 335.0, "LDA": 220.0}, {"member": "25%", "note": "Its own record lists a doubt.", "r²SCAN+rVV10": 288.0, "PBEsol": 367.0, "LDA": 261.0}, {"member": "50%", "note": "Its own record lists a doubt.", "r²SCAN+rVV10": 246.0, "PBEsol": 283.0, "LDA": 246.0}, {"member": "100%", "note": "Its own record lists a doubt.", "r²SCAN+rVV10": 132.0, "PBEsol": 118.0, "LDA": 151.0}], "agreement": {"margin": 7.8, "all methods": {"on_each_member's_sign": {"agree": 4, "disagree": 0}, "on_each_pair's_order": {"agree": 5, "disagree": 1}}, "PBEsol against r²SCAN+rVV10": {"on_each_member's_sign": {"agree": 4, "disagree": 0}, "on_each_pair's_order": {"agree": 6, "disagree": 0}, "mean_difference": 45.8, "mean_absolute_difference_as_percent_of_the_mean_size": 22.9, "mean_absolute_difference_in_changes_between_members_as_percent_of_their_mean_size": 68.7}, "LDA against r²SCAN+rVV10": {"on_each_member's_sign": {"agree": 4, "disagree": 0}, "on_each_pair's_order": {"agree": 5, "disagree": 1}, "mean_difference": -10.5, "mean_absolute_difference_as_percent_of_the_mean_size": 8.7, "mean_absolute_difference_in_changes_between_members_as_percent_of_their_mean_size": 39.1}}}, {"quantity": "the gap, in eV", "methods_and_checks": ["DFT in VASP at 0 K, in small ordered cells, from structures that the learned potential PET-MAD proposed. Each functional has its own relaxations, but for the hybrids and any G₀W₀, which are on the r²SCAN+rVV10 structures. Of the checks against measurements that bear on such cells, HSE06 passed 1 and missed none, as the members' records say."], "members": [{"member": "0%", "note": "Its own record lists a doubt.", "r²SCAN+rVV10": 2.21, "PBEsol": 1.87, "LDA": 1.84, "HSE06": 3.4, "dielectric-dependent hybrid": 3.0}, {"member": "25%", "note": "Its own record lists a doubt.", "r²SCAN+rVV10": 2.22, "PBEsol": 1.9, "LDA": 1.84, "HSE06": 3.41, "dielectric-dependent hybrid": 3.03}, {"member": "50%", "note": "Its own record lists a doubt.", "r²SCAN+rVV10": 2.33, "PBEsol": 2.05, "LDA": 1.95, "HSE06": 3.51, "dielectric-dependent hybrid": 3.18}, {"member": "100%", "note": "Its own record lists a doubt.", "r²SCAN+rVV10": 2.53, "PBEsol": 2.26, "LDA": 2.15, "HSE06": 3.71, "dielectric-dependent hybrid": 3.46}], "agreement": {"margin": 0.02, "all methods": {"on_each_member's_sign": {"agree": 4, "disagree": 0}, "on_each_pair's_order": {"agree": 5, "disagree": 0, "too_close_to_tell": 1}}, "PBEsol against r²SCAN+rVV10": {"on_each_member's_sign": {"agree": 4, "disagree": 0}, "on_each_pair's_order": {"agree": 5, "disagree": 0, "too_close_to_tell": 1}, "mean_difference": -0.303, "mean_absolute_difference_as_percent_of_the_mean_size": 13.0, "mean_absolute_difference_in_changes_between_members_as_percent_of_their_mean_size": 23.4}, "LDA against r²SCAN+rVV10": {"on_each_member's_sign": {"agree": 4, "disagree": 0}, "on_each_pair's_order": {"agree": 5, "disagree": 0, "too_close_to_tell": 1}, "mean_difference": -0.378, "mean_absolute_difference_as_percent_of_the_mean_size": 16.3, "mean_absolute_difference_in_changes_between_members_as_percent_of_their_mean_size": 2.8}, "HSE06 against r²SCAN+rVV10": {"on_each_member's_sign": {"agree": 4, "disagree": 0}, "on_each_pair's_order": {"agree": 5, "disagree": 0, "too_close_to_tell": 1}, "mean_difference": 1.19, "mean_absolute_difference_as_percent_of_the_mean_size": 51.0, "mean_absolute_difference_in_changes_between_members_as_percent_of_their_mean_size": 3.7}, "dielectric-dependent hybrid against r²SCAN+rVV10": {"on_each_member's_sign": {"agree": 4, "disagree": 0}, "on_each_pair's_order": {"agree": 5, "disagree": 0, "too_close_to_tell": 1}, "mean_difference": 0.845, "mean_absolute_difference_as_percent_of_the_mean_size": 36.4, "mean_absolute_difference_in_changes_between_members_as_percent_of_their_mean_size": 43.0}}}]}